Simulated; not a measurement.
{"formula": "Be2SnGeP4", "space_group": "I-4", "property": "relaxed structure and formation energy", "method": {"name": "r²SCAN", "program": "dft", "known_error": "On compounds other than oxides and halides in our tests, it missed measured formation enthalpies by 0.06 eV per atom and volumes by 1.6% on average. Its competing phases and elements may have used one too. Put on one zero, their energies agreed within 0.13 meV per atom in nine of ten, but about one magnetic run in fifty ended in another state."}, "notes": ["A learned potential took the relaxation's first steps, and DFT finished it. No distortion of lower symmetry was looked for, except any that an order of spins or orbitals brings, so the crystal may be unstable against one.", "The values with spin–orbit coupling rest on a further run, with no atom moved. All the others leave it out.", "The hull is built from a list of measured and predicted phases of these elements, in the same method. Most of those were relaxed by a learned potential and then loosely by DFT, which in a few left the potential's cell as it was.", "A label such as Be1 counts that element's sites, in the structure's order.", "Our list of phases has no other structure of this formula, so none was compared.", "The gap in r²SCAN is typically 20 to 30% too narrow, by our tests."], "structure": {"cell": {"a": 5.298, "c": 10.646}, "sites": [["Be", "2a", 0, 0, 0], ["Be", "2c", 0, 0.5, 0.25], ["Sn", "2b", 0, 0, 0.5], ["Ge", "2d", 0, 0.5, 0.75], ["P", "8g", 0.2121, 0.235, 0.1302]], "relaxed_in": "r²SCAN", "before_relaxation": {"source": "a calculated one from the Open Quantum Materials Database", "space_group": "I-4", "cell": {"a": 5.325, "c": 10.661}, "sites": [["Be", "2a", 0, 0, 0], ["Be", "2c", 0, 0.5, 0.25], ["Sn", "2b", 0, 0, 0.5], ["Ge", "2d", 0, 0.5, 0.75], ["P", "8g", 0.2085, 0.2351, 0.1301]]}}, "values": {"formation_energy_eV_per_atom": -0.306, "energy_above_hull_meV_per_atom": 15, "cohesive_energy_eV_per_atom": 3.84, "band_gap_eV": 1.17, "gap_is_direct": false, "least_direct_gap_eV": 1.44, "density_g_per_cm3": 3.7, "volume_Å3_per_atom": 18.68, "magnetic_order": "none", "formation_energy_with_spin_orbit_eV_per_atom": -0.305, "band_gap_with_spin_orbit_eV": 1.14, "least_direct_gap_with_spin_orbit_eV": 1.42, "dimensions_of_bonding": 3, "is_polar": false, "nearest_neighbours_Å": {"Be–P": 2.18, "Ge–P": 2.35, "Sn–P": 2.49}, "neighbours": {"Be1": "4 P at 2.18 Å [BeP₄ tetrahedron, angles 101 to 114°]", "Be2": "4 P at 2.20 Å [BeP₄ tetrahedron]", "Sn": "4 P at 2.49 Å [SnP₄ tetrahedron]", "Ge": "4 P at 2.35 Å [GeP₄ tetrahedron, angles 107 to 114°]", "P": "2 Be at 2.18 and 2.20 Å, 1 Ge at 2.35 Å and 1 Sn at 2.49 Å"}, "shortest_distances_of_other_pairs_Å": {"Be–Sn": 3.75, "Be–Ge": 3.75, "Be–Be": 3.76, "Sn–Ge": 3.76}, "lowest_mixture_of_other_formulas": [{"formula": "BeGeP2", "space_group": "I-42d", "share_of_atoms": 0.5, "formation_energy_eV_per_atom": -0.341, "structure_is_from": "the Materials Project"}, {"formula": "BeP2", "space_group": "C2/c", "share_of_atoms": 0.375, "formation_energy_eV_per_atom": -0.401, "structure_is_from": "the Materials Project"}, {"formula": "Sn", "share_of_atoms": 0.125}], "energy_above_that_mixture_meV_per_atom": 15}, "notes_on_the_results": {"notes": ["Through its 4 P, each Be shares corners with 4 Be (Be–P–Be 118°), 4 Sn and 4 Ge. Through its 4 P, Sn shares corners with 8 Be and 4 Ge. Through its 4 P, Ge shares corners with 8 Be and 4 Sn.", "The formation energy is relative to hcp Be, grey Sn, diamond Ge and black P (measured enthalpies usually start from red P or else from white P, which lies higher).", "No moments survive from a start with parallel spins.", "The band gap is indirect, from Γ to a point near k = (0, 0, 0.8). The least direct gap lies at a point near k = (0, 0, 0.07). Here k is in the reciprocal axes of the conventional cell."]}, "run_times": {"relaxation_and_ground_state": ["The learned potential PET-MAD, first guess at the structure, which DFT may not use (8 atoms): 21 s on 4 vCPUs (Intel Xeon).", "r²SCAN single point, 3 runs (8 atoms): from 5 s (75 k-points, spin-polarised) to 21 s (245 k-points) on 4 vCPUs, summing to 32 s.", "r²SCAN relaxation (8 atoms, 75 k-points, 4 steps): 5 s on 4 vCPUs (Intel Xeon 6975P-C).", "r²SCAN single point with band energies, 5 runs (8 atoms, 75 k-points): from 7 s (bands at 25 k-points) to 17 s (bands at 21 k-points) on 4 vCPUs, summing to 52 s.", "r²SCAN+SOC single point with band energies (8 atoms, 36 k-points, bands at 12 k-points): 9 s on 4 vCPUs (AMD EPYC 9R45).", "Together these used 7.9 vCPU-minutes."]}}